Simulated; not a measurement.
{"subject": "Diffusion of one Nb adatom at a B step (with a triangular microfacet) of Os(0001)", "series": ["Adatoms at a B step (with a triangular microfacet) of Os(0001), in which the adatom changes", "Nb adatoms at a B step (with a triangular microfacet) of metals' close-packed faces, in which the substrate's metal changes"], "substrate": "The cell has Os₁₀₈ and one adatom, in 8.19 × 19.40 Å at 90°, and is 24.8 Å high. It was cut from the hcp crystal (a = 2.731 Å in r²SCAN+rVV10, and r²SCAN+rVV10's c/a of 1.578), with close-packed rows along x, and its lowest 54 atoms are held. The slab is the vicinal (1 0 -1 8) face, whose straight steps have no kinks and lie only four or five rows apart. The clean slab was relaxed in each semilocal method, also from one random shake, which found nothing lower by over 0.02 eV. No other reconstruction was tried, whatever the real face does.", "method": {"r²SCAN+rVV10": "Plane-wave PAW in the DFT code, with a cutoff of 570 eV (the middle of a smooth one), 4 × 2 k-points shifted off Γ, Gaussian smearing of 0.15 eV extrapolated to zero, and a dipole correction. Sites and saddles were run without spin, unless a test of each found a lower magnetic state. Each site and saddle is converged to 0.03 eV/Å on DFT's own forces, and each saddle's DFT curvature along its path is negative or nearly zero, unless a doubt says otherwise. Forces had an SCF tolerance of 1e-6 eV an atom, which is looser than the default. Each energy had the default, and the program's search for lower electronic states.", "PBEsol": "Converged in the same way at its own lattice constant (-0.1%), with a cutoff of 420 eV. Its points began at r²SCAN+rVV10's, and it had no search of its own for other sites or paths.", "RPBE": "Converged in the same way at its own lattice constant (+1.2%), with a cutoff of 420 eV. Its points began at r²SCAN+rVV10's, and it had no search of its own for other sites or paths.", "search": "The learned potential PET-MAD-S v1.6.0, corrected to this case's 35 r²SCAN+rVV10 points, proposed the structures. From 19 unlike places it found 8 sites and traced 5 paths between sites, and 1 exchange with one surface atom, of which DFT followed the lowest if it came within about 0.6 eV of the hops. Every energy here is DFT's, but which sites a saddle joins, and the stability of each point in other directions, rest on that corrected potential.", "left_out": "The energies have no zero-point or thermal part, and no spin–orbit coupling. The cell is neutral, and the surface has no defects but those named."}, "known_errors": ["Against 5 measured barriers along steps, r²SCAN+rVV10's median error is 35% (0.27 eV), and against 10 measured Ehrlich–Schwoebel barriers it is 0.15 eV (120% of their mean size), with 0.68 eV the worst. PBEsol's are 39% and 136%, and RPBE's 30% and 98%. Always guessing the median measured value would err by 18% and 0.05 eV (44%), so both miss our marks. It was noticed afterwards that one measured descent probably counts from a trap at the step's brink. Counted so, r²SCAN+rVV10's median error falls to 0.10 eV (85%), which still misses. Real steps have kinks, at which descent can be easier. On flat faces, mostly of metals, r²SCAN+rVV10's barriers have a median error of 26% against 87 measurements, which misses our mark of 20%.", "Against 26 measured adsorption energies of metal atoms, nearly all on metals, r²SCAN+rVV10's median error is 26% (0.53 eV; always guessing the measured median gives 15%), and it binds too strongly in 21. That misses our mark of 10%.", "A harder search from other starts, begun on another potential, was made for 7 random cases of this sort (1 slower one had not ended, and may do worse). It changed none of 27 barriers by over 0.03 eV, and 1 more had a value in only one of the searches. Rearranged structures are only met by chance, and it met one over 0.1 eV below the usual search's lowest in none of those cases.", "In 4 random cases at steps, one more layer with a finer k-mesh and more vacuum changed barriers by a mean of 0.02 eV (4% of their mean size) and at most 0.05 eV, and adsorption energies by a mean of 0.01 eV (1% or less of their mean size) and at most 0.01 eV. It changed one case's Ehrlich–Schwoebel barriers by more, from +0.09 to -0.06 eV by a hop, and from -0.07 to -0.16 by exchange. Wider terraces weren't tried. "], "meanings": "An adsorption energy is from the clean slab and the free atom, and is negative where the atom binds. The terrace's hop runs along the step, between the first and second rows behind the edge's own. A barrier for descending counts from the lowest site at the brink, or from the terrace's if the brink has none. An Ehrlich–Schwoebel barrier is the descent's saddle less that of the terrace's hop. In an exchange the adatom takes the place of an atom of the edge, and pushes it out to the step's foot. Exchange on the terrace and along the foot isn't covered, though on some (100) faces it is the terrace's easier move.", "energies_eV": {"barrier for hopping on the terrace": {"r²SCAN+rVV10": 0.584, "RPBE": 0.542}, "barrier for hopping along the step's foot": {"r²SCAN+rVV10": 0.728, "PBEsol": 0.703, "RPBE": 0.662}, "barrier for descending by a hop": {"r²SCAN+rVV10": 1.008, "PBEsol": 0.987, "RPBE": 0.87}, "barrier for descending by exchange": {"r²SCAN+rVV10": 1.188, "PBEsol": 1.202, "RPBE": 1.118}, "adsorption energy at the step's foot": {"r²SCAN+rVV10": -7.56, "PBEsol": -8.359, "RPBE": -6.972}}, "agreement_between_methods": ["The barrier for hopping along the step's foot spans 0.066 eV among these 3 methods, or 9% of their mean size.", "The adsorption energy at the step's foot spans 1.387 eV among these 3 methods, or 18% of their mean size.", "Of descent by a hop and descent by exchange, descent by a hop is lower in r²SCAN+rVV10, PBEsol and RPBE.", "They agree on the sign of each energy that more than one of them gives."], "rates_per_second": {"about": "At 25, 100, 250 and 400 °C, for crossing one copy of that saddle from the site that its barrier counts from, by transition-state theory with no tunnelling or recrossing. Every method takes r²SCAN+rVV10's prefactors, which treat the adatom alone, on a held slab, as a quantum harmonic oscillator. The prefactors haven't been checked against measurements, and an error of 0.1 eV in a barrier changes a rate 49-fold at 25 °C and 5.6-fold at 400 °C.", "hopping on the terrace": {"prefactor": "2.9e12, 2.9e12, 2.9e12, 2.9e12 (from vibrations of 3.4, 3.6 and 7.9 THz at the site, and 4.3 and 7.8 THz across the saddle)", "r²SCAN+rVV10": "3.9e2, 3.8e4, 6.8e6, 1.2e8", "PBEsol": "4.6e2, 4.3e4, 7.5e6, 1.3e8", "RPBE": "2.0e3, 1.4e5, 1.7e7, 2.5e8", "fastest_over_slowest": "5.1, 3.7, 2.5, 2.1"}, "hopping along the step's foot": {"prefactor": "2.3e12, 2.3e12, 2.3e12, 2.3e12 (from vibrations of 2.9, 3.9 and 6.8 THz at the site, and 5.4 and 6.3 THz across the saddle)", "r²SCAN+rVV10": "1.1e0, 3.4e2, 2.2e5, 8.1e6", "PBEsol": "3.0e0, 7.3e2, 3.9e5, 1.2e7", "RPBE": "1.5e1, 2.6e3, 9.6e5, 2.5e7", "fastest_over_slowest": "13, 7.8, 4.3, 3.1"}, "descending by a hop": {"prefactor": "2.9e12, 2.9e12, 2.9e12, 2.9e12 (from vibrations of 3.3, 3.6 and 7.9 THz at the site, and 4.3 and 7.8 THz across the saddle)", "r²SCAN+rVV10": "2.6e-5, 7.0e-2, 5.6e2, 8.1e4", "PBEsol": "6.0e-5, 1.3e-1, 8.9e2, 1.2e5", "RPBE": "5.7e-3, 5.1e0, 1.2e4, 8.7e5", "fastest_over_slowest": "2.2e2, 73, 21, 11"}, "descending by exchange": {"prefactor": "2.9e12, 2.9e12, 2.9e12, 2.9e12 (assumed to be that for hopping on the terrace, so these rates may be tenfold off or more)", "r²SCAN+rVV10": "2.4e-8, 2.6e-4, 1.0e1, 3.7e3", "PBEsol": "1.4e-8, 1.7e-4, 7.6e0, 2.9e3", "RPBE": "3.7e-7, 2.3e-3, 4.9e1, 1.2e4", "fastest_over_slowest": "26, 14, 6.4, 4.3"}}, "sites_and_saddles_in_r²SCAN+rVV10": {"terrace site": {"nearest_neighbours_A": "2 Os at 2.44, 1 Os at 2.50", "distance_beyond_the_edge's_row_A": -3.85, "height_over_the_edge's_row_A": 1.91, "most_displaced_atom_of_the_slab": "Os, by 0.11 Å", "adatom's_Bader_charge_e": 0.96, "adatom's_Hirshfeld_moment_muB": 0.0, "change_in_the_work_function_eV": -0.64, "atoms_around_the_adatom_A": "Nb 0.00 0.00 0.00; Os -1.42 -0.37 -1.95; Os 1.42 -0.37 -1.95; Os 0.00 2.07 -1.41; Os 0.00 -2.63 -2.52; Os -2.75 2.01 -1.49; Os 2.75 2.01 -1.49; Os 0.00 0.93 -3.87"}, "saddle on the terrace": {"energy_over_the_terrace_site_eV": 0.584, "nearest_neighbours_A": "1 Os at 2.37, 1 Os at 2.40, 1 Os at 2.77", "distance_beyond_the_edge's_row_A": -3.3, "height_over_the_edge's_row_A": 1.93, "most_displaced_atom_of_the_slab": "Os, by 0.12 Å", "adatom's_Bader_charge_e": 0.95, "adatom's_Hirshfeld_moment_muB": 0.0, "change_in_the_work_function_eV": -0.66, "adatom's_rough_share_of_the_motion_along_the_path": 0.93, "atoms_around_the_adatom_A": "Nb 0.00 0.00 0.00; Os -0.50 -0.94 -2.12; Os 0.98 1.55 -1.55; Os -1.79 1.46 -1.52; Os 2.30 -0.87 -2.10; Os -0.43 3.69 -1.14; Os -3.20 -0.86 -2.14; Os 0.93 0.40 -4.00"}, "site at the brink": {"energy_over_the_terrace_site_eV": 0.221, "nearest_neighbours_A": "1 Os at 2.45, 2 Os at 2.46", "distance_beyond_the_edge's_row_A": -1.46, "height_over_the_edge's_row_A": 1.9, "most_displaced_atom_of_the_slab": "Os, by 0.12 Å", "adatom's_Bader_charge_e": 0.93, "adatom's_Hirshfeld_moment_muB": 0.0, "atoms_around_the_adatom_A": "Nb 0.00 0.00 0.00; Os 0.00 1.92 -1.53; Os -1.44 -0.40 -1.95; Os 1.44 -0.40 -1.95; Os -2.75 1.85 -1.52; Os 2.75 1.85 -1.52; Os 0.00 -2.67 -2.52; Os 0.00 0.88 -3.87"}, "saddle of the descent by a hop": {"energy_over_the_terrace_site_eV": 1.229, "nearest_neighbours_A": "2 Os at 2.33", "distance_beyond_the_edge's_row_A": 0.71, "height_over_the_edge's_row_A": 1.76, "most_displaced_atom_of_the_slab": "Os, by 0.10 Å", "adatom's_Bader_charge_e": 0.82, "adatom's_Hirshfeld_moment_muB": 0.0, "change_in_the_work_function_eV": -0.72, "adatom's_rough_share_of_the_motion_along_the_path": 0.98, "atoms_around_the_adatom_A": "Nb 0.00 0.00 0.00; Os 1.43 -0.31 -1.80; Os -1.44 -0.31 -1.80; Os 0.00 -2.49 -2.33; Os 0.00 1.11 -3.62; Os 2.76 -2.52 -2.37; Os -2.76 -2.52 -2.37"}, "saddle of the descent by exchange": {"energy_over_the_terrace_site_eV": 1.408, "nearest_neighbours_A": "1 Os at 2.34, 1 Os at 2.51, 1 Os at 2.59", "distance_beyond_the_edge's_row_A": -0.63, "height_over_the_edge's_row_A": 1.35, "most_displaced_atom_of_the_slab": "Os, by 1.34 Å, with its neighbours 1 Nb at 2.34, 1 Os at 2.48 Å", "adatom's_Bader_charge_e": 1.05, "adatom's_Hirshfeld_moment_muB": -0.09, "cell's_moment_muB": 1.11, "change_in_the_work_function_eV": -0.49, "adatom's_rough_share_of_the_motion_along_the_path": 0.35, "atoms_around_the_adatom_A": "Nb 0.00 0.00 0.00; Os -0.41 2.17 -0.80; Os 1.34 -1.33 -1.65; Os -1.53 -1.30 -1.63; Os 2.66 0.92 -1.12; Os -2.82 0.99 -1.15; Os -0.11 -0.02 -3.51; Os 1.22 2.33 -2.89; Os -1.50 2.34 -3.02; Os -0.11 -3.58 -2.18"}, "site at the step's foot": {"nearest_neighbours_A": "1 Os at 2.50, 2 Os at 2.61, 2 Os at 2.76", "distance_beyond_the_edge's_row_A": 2.42, "height_over_the_edge's_row_A": -0.05, "most_displaced_atom_of_the_slab": "Os, by 0.08 Å", "adatom's_Bader_charge_e": 1.08, "adatom's_Hirshfeld_moment_muB": 0.0, "change_in_the_work_function_eV": -0.28, "atoms_around_the_adatom_A": "Nb 0.00 0.00 0.00; Os 0.00 -1.02 -2.28; Os 1.40 1.32 -1.76; Os -1.40 1.32 -1.76; Os -1.38 -2.35 -0.45; Os 1.38 -2.35 -0.45; Os 2.74 -0.96 -2.21; Os -2.74 -0.96 -2.21; Os 0.00 3.67 -1.30; Os 0.00 1.03 -4.03"}, "saddle along the step's foot": {"energy_over_the_terrace_site_eV": -0.046, "nearest_neighbours_A": "2 Os at 2.41, 2 Os at 2.83", "distance_beyond_the_edge's_row_A": 2.35, "height_over_the_edge's_row_A": 0.08, "most_displaced_atom_of_the_slab": "Os, by 0.09 Å", "adatom's_Bader_charge_e": 1.07, "adatom's_Hirshfeld_moment_muB": 0.0, "change_in_the_work_function_eV": -0.36, "adatom's_rough_share_of_the_motion_along_the_path": 0.97, "atoms_around_the_adatom_A": "Nb 0.00 0.00 0.00; Os 0.00 1.45 -1.93; Os 0.00 -2.35 -0.56; Os 1.37 -0.88 -2.32; Os -1.37 -0.88 -2.32; Os 2.74 -2.27 -0.57; Os -2.74 -2.28 -0.57; Os 2.74 1.43 -1.92; Os -2.74 1.43 -1.92"}}, "clean_surface": {"work_function_eV": {"r²SCAN+rVV10": 5.12, "PBEsol": 5.12, "RPBE": 4.86}}, "free_atom": {"moment_muB": {"r²SCAN+rVV10": 5.0, "PBEsol": 5.0, "RPBE": 5.0}, "has_fractional_occupations_in": ["PBEsol"]}, "run_times": ["r²SCAN+rVV10 relaxation of a bulk metal in the DFT code (2 atoms): 18 s on 8 vCPUs (AMD EPYC).", "r²SCAN+rVV10 relaxation of a clean slab (108 atoms): 79 s on one H100.", "search for sites and paths on the learned potential PET-MAD-S v1.6.0 (109 atoms): 429 s on 8 vCPUs (Intel Xeon).", "r²SCAN+rVV10 single points that steer the search in the DFT code, 6 runs (109 atoms): 15 to 56 s each on one H100.", "search for sites and paths on the learned potential PET-MAD-S v1.6.0, corrected to the DFT points so far, 2 runs (109 atoms): 487 to 531 s each on 8 vCPUs (AMD EPYC).", "r²SCAN+rVV10 points that settle a minimum, and its search for lower states, in the DFT code, 3 runs (109 atoms): 94 to 121 s each on one H100.", "r²SCAN+rVV10 points that settle a saddle, and its search for lower states, in the DFT code, 4 runs (109 atoms): 115 to 355 s each on one H100.", "r²SCAN+rVV10 single point of a clean slab, with the search for lower states, in the DFT code (108 atoms): 69 s on one H100.", "r²SCAN+rVV10 states of a free atom in the DFT code (1 atoms): 95 s on 8 vCPUs (AMD EPYC).", "r²SCAN+rVV10 single points for the adatom's vibrations in the DFT code, 6 runs (109 atoms): 35 to 39 s each on one H100.", "PBEsol relaxation of a bulk metal in the DFT code (2 atoms): 9 s on 8 vCPUs (AMD EPYC).", "PBEsol relaxation of a clean slab, 2 runs (108 atoms): 11 to 28 s each on one H100.", "PBEsol single point of a clean slab, with the search for lower states, in the DFT code (108 atoms): 27 s on one H100.", "PBEsol states of a free atom in the DFT code (1 atoms): 28 s on 8 vCPUs (AMD EPYC).", "PBEsol points that settle a minimum, and its search for lower states, in the DFT code, 3 runs (109 atoms): 34 to 59 s each on one H100.", "PBEsol points that settle a saddle, and its search for lower states, in the DFT code, 4 runs (109 atoms): 48 to 61 s each on one H100.", "RPBE relaxation of a bulk metal in the DFT code (2 atoms): 9 s on 8 vCPUs (AMD EPYC).", "RPBE relaxation of a clean slab, 2 runs (108 atoms): 10 to 28 s each on one H100.", "RPBE single point of a clean slab, with the search for lower states, in the DFT code (108 atoms): 32 s on one H100.", "RPBE states of a free atom in the DFT code (1 atoms): 17 s on 8 vCPUs (AMD EPYC).", "RPBE points that settle a minimum, and its search for lower states, in the DFT code, 3 runs (109 atoms): 37 to 46 s each on one H100.", "RPBE points that settle a saddle, and its search for lower states, in the DFT code, 4 runs (109 atoms): 38 to 60 s each on one H100."]}